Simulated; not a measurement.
{"formula": "Gd6MoO12", "space_group": "R-3", "property": "vacancy", "of": {"defect": "O vacancy", "site": ["O", "18f", 0.0392, 0.1812, 0.8895], "charge": 0}, "method": {"name": "r²SCAN supercell, relaxed in a fixed cell", "program": "dft", "known_error": "In 25 pure metals the vacancy's energy was 0.3 eV from the measured one on average and up to 1.1 eV off, and O's in twelve oxides 0.8 eV and up to 1.9; no alloy or metallic compound was checked, and of magnetic compounds only two oxides, whose O vacancies were 0.3 and 0.9 eV too high."}, "notes": ["It is in an antiferromagnetic supercell of 114 atoms that repeats every 11.8 Å.", "In the compound the chemical potential of O is at most its element's, and wherever it is lower, the vacancy costs less by as much.", "Only the neutral defect was calculated, though in a crystal with a gap a charged one may cost less.", "An element's sites are numbered in the order in which the structure lists them.", "The remaining notes are on the crystal's structure and ground state.", "The gap in r²SCAN is typically 20 to 30% too narrow, by our tests.", "r²SCAN can choose the wrong magnetic order, or give one to a crystal that really has none."], "structure": {"cell": {"a": 9.884, "c": 9.473}, "sites": [["Gd", "18f", 0.0445, 0.2563, 0.6447], ["Mo", "3a", 0, 0, 0], ["O", "18f", 0.0342, 0.2243, 0.4014], ["O", "18f", 0.0392, 0.1812, 0.8895]], "relaxed_in": "r²SCAN", "starting_structure": "a guess, made by putting other elements into another crystal's structure, and relaxing or resizing it with learned potentials"}, "values": {"formation_energy_with_its_atom_put_in_its_element_eV": 4.57, "the_same_with_no_atom_moved_eV": 5.72, "element_as": "O₂ molecules", "change_of_net_moment_muB": 2.0}, "ground_state": {"method": "r²SCAN", "program": "dft", "energy_above_hull_meV_per_atom": 0, "magnetic_order": "antiferromagnetic"}, "notes_on_the_results": {"notes": ["Of the sites that DFT relaxed, the cheapest is O2.", "Relaxing moves the nearest atom, Mo, by 0.24 Å outwards.", "The crystal's gap in r²SCAN is 2.42 eV, and the vacancy leaves 2.0 electrons in it, about 1.9 eV above the valence band.", "A learned potential (PET-OMat) gave DFT its first guesses. It also pushed the atoms around this vacancy to look for other minima, and the lowest that it reached in that way led DFT to the form that counts. Such a search can miss a still lower one. Also relaxed: O1, 0.01 eV higher (its largest move is Gd's 0.38 Å and its highest filled level lies about 2.0 eV above the valence band); O2 from its first guess, 0.02 eV higher (its largest move is O's 0.37 Å and its highest filled level lies about 1.9 eV above the valence band)."]}, "run_times": {"this_property": ["The learned potential PET-OMat, relaxations of a supercell with a vacancy (113 atoms, 2 defect positions): 63 s on 16 vCPUs (Intel Xeon).", "r²SCAN relaxation in a fixed cell, 7 runs (4 k-points, spin-polarised): from 3.1 min (114 atoms, 5 steps) to 10 min (113 atoms, 13 steps) on 16 vCPUs, summing to 42 min.", "r²SCAN single point, 2 runs (19 atoms, spin-polarised): 36 s (24 k-points) and 81 s (72 k-points) on 4 vCPUs (Intel Xeon).", "r²SCAN single point, 5 runs (113 atoms, spin-polarised): from 49 s (4 k-points) to 5.6 min (12 k-points) on 16 vCPUs, summing to 16 min.", "Together these used 16 vCPU-hours.", "Its runs, timed or not, include those on the perfect crystal, but not any shared ones behind its element's energy."]}}